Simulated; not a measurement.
{"formula": "ZrRuTe", "space_group": "F-43m", "property": "spin–orbit splittings at the band edges", "method": {"name": "r²SCAN with spin–orbit coupling", "program": "dft", "known_error": "In our tests on 11 semiconductors with no atom heavier than tellurium, r²SCAN's split-off energies were typically 5% under the measured ones (in Carrier and Wei, arXiv:cond-mat/0403409), while its gaps are usually too narrow, and its spin splittings have had only one test against measurement (Sakano et al., arXiv:1205.3005)."}, "notes": ["The bands, and so the gap, were made self-consistent with spin–orbit coupling, with no atom moved.", "The remaining notes are on the crystal's structure and ground state.", "The gap in r²SCAN is typically 20 to 30% too narrow, by our tests."], "values": {"r²SCAN_gap_without_the_coupling_eV": 1.39, "r²SCAN_gap_with_the_coupling_eV": 1.39, "valence_top_at": "L", "conduction_bottom_at": "Γ", "valence_spin_splitting_meV": 0, "valence_spin_splitting_coefficient_α_eV_Å": 0.08, "conduction_spin_splitting_meV": 0, "conduction_spin_splitting_coefficient_α_eV_Å": "under 0.05"}, "structure": {"cell": {"a": 6.292}, "sites": [["Zr", "4a", 0, 0, 0], ["Ru", "4c", 0.25, 0.25, 0.25], ["Te", "4b", 0.5, 0.5, 0.5]], "relaxed_in": "r²SCAN", "starting_structure": "a calculated one from the Open Quantum Materials Database"}, "ground_state": {"method": "r²SCAN", "program": "dft", "energy_above_hull_meV_per_atom": 0, "magnetic_order": "none"}, "notes_on_the_results": {"notes": ["Without the coupling, neither edge is a threefold level that lies clear of the other bands, so no split-off energy is given.", "Spins at the valence edge: the band's two branches lie within 1 meV of each other. Near L they part by 2αk, with a linear coefficient α of 0.08 eV Å along [1 1 1] and next to nothing across it. The two branches carry next to no spin.", "Spins at the conduction edge: the band's two branches lie within 1 meV of each other. Near Γ they have no splitting that is linear in k, or one with a coefficient under 0.05 eV Å."]}, "run_times": {"this_property": ["r²SCAN+SOC single point with band energies (3 atoms, 5×5×5 k-mesh, with a search for the band edges over many further k-points): 9 s on 4 vCPUs (AMD EPYC)."]}}